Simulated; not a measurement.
{"series": "Zn in place of Al at the grain boundaries of RuAl (CsCl type)", "what_changes": "the boundary", "about": "These values are gathered from the members' own records, and the series may have further members that aren't given here. A pair of members is compared in the methods that have both. The methods disagree on it if two put it in opposite orders, each by more than any stated margin, and it's otherwise too close to tell if one is within that margin. Signs are counted likewise. A percentage is null where the mean size is within the margin. Agreement between methods doesn't show that they're right.", "quantities": [{"quantity": "segregation energy, in eV: the guest's lowest form at the boundary less its lowest in the bulk, so negative where it's bound", "methods_and_checks": ["r²SCAN relaxations, from a learned potential's search, with the other methods as single points on those structures, scaled to their own lattices. They're at 0 K, with one guest in a small periodic cell. A guest is kept to its named sort of site, in the bulk too, though it may prefer another. In our tests on 6 cases in conducting compounds, twice the area moved the lowest segregation energy by 0.03 eV on average (3% of the mean size, and at most 0.05 eV), and the change in the work of separation by 0.02 eV on average (2% of the mean size, and at most 0.03 eV). Harder searches on other potentials found a form over 0.05 eV lower, in the bulk or at the boundary, in 1 of 20 random cases, and on the faces in 1 of 20. The wider cells were of NiAl, RuAl and TiN, the searches were in those, ZrN and TaN, and neither had a silicide or an antisite. Too few measurements could be compared to pass or fail our segregation energies in conducting compounds. Against the only one, a loosely measured free energy in NiAl, r²SCAN bound the guest too strongly, by 438% of the measured size."], "members": [{"member": "Σ3 (112)[1-10] symmetric tilt boundary", "note": "In r²SCAN, at the boundary, the cell without the guest is magnetic, which may be an artefact.", "r²SCAN": -0.29, "PBEsol": -0.28, "RPBE": -0.28}, {"member": "Σ5 (310)[001] symmetric tilt boundary", "r²SCAN": -0.69, "PBEsol": -0.67, "RPBE": -0.7}, {"member": "Σ3 (111)[1-10] symmetric tilt boundary", "r²SCAN": -0.7, "PBEsol": -0.59, "RPBE": -0.64}], "agreement": {"margin": 0.05, "all methods": {"on_each_member's_sign": {"agree": 3, "disagree": 0}, "on_each_pair's_order": {"agree": 2, "disagree": 0, "too_close_to_tell": 1}}, "PBEsol against r²SCAN": {"on_each_member's_sign": {"agree": 3, "disagree": 0}, "on_each_pair's_order": {"agree": 2, "disagree": 0, "too_close_to_tell": 1}, "mean_difference": 0.0467, "mean_absolute_difference_as_percent_of_the_mean_size": 8.3, "mean_absolute_difference_in_changes_between_members_as_percent_of_their_mean_size": 24.4}, "RPBE against r²SCAN": {"on_each_member's_sign": {"agree": 3, "disagree": 0}, "on_each_pair's_order": {"agree": 2, "disagree": 0, "too_close_to_tell": 1}, "mean_difference": 0.02, "mean_absolute_difference_as_percent_of_the_mean_size": 4.8, "mean_absolute_difference_in_changes_between_members_as_percent_of_their_mean_size": 17.1}}}, {"quantity": "change in the ideal work of separation, in eV for each guest, when the boundary is parted into two free faces, with the guest in its lowest form on or just under either face", "methods_and_checks": ["r²SCAN relaxations, from a learned potential's search, with the other methods as single points on those structures, scaled to their own lattices. They're at 0 K, with one guest in a small periodic cell. A guest is kept to its named sort of site, in the bulk too, though it may prefer another. In our tests on 6 cases in conducting compounds, twice the area moved the lowest segregation energy by 0.03 eV on average (3% of the mean size, and at most 0.05 eV), and the change in the work of separation by 0.02 eV on average (2% of the mean size, and at most 0.03 eV). Harder searches on other potentials found a form over 0.05 eV lower, in the bulk or at the boundary, in 1 of 20 random cases, and on the faces in 1 of 20. The wider cells were of NiAl, RuAl and TiN, the searches were in those, ZrN and TaN, and neither had a silicide or an antisite. Too few measurements could be compared to pass or fail our changes to cohesion in conducting compounds. r²SCAN had the right sign for 0 of 2 guests that mechanical tests find to strengthen NiAl's boundaries, or for 2 of 2 with the guest left where the cut finds it. No other compound was checked."], "members": [{"member": "Σ3 (112)[1-10] symmetric tilt boundary", "note": "In r²SCAN, at the boundary, the cell without the guest is magnetic, which may be an artefact. In r²SCAN, on the faces, the cell without the guest is magnetic, which may be an artefact.", "r²SCAN": -0.48, "PBEsol": -0.29, "RPBE": -0.43}, {"member": "Σ5 (310)[001] symmetric tilt boundary", "note": "In r²SCAN, PBEsol and RPBE, on the faces, the cell without the guest is magnetic, and the guest can change its moments.", "r²SCAN": -0.17, "PBEsol": -0.06, "RPBE": -0.19}, {"member": "Σ3 (111)[1-10] symmetric tilt boundary", "note": "In r²SCAN, PBEsol and RPBE, on the faces, the cell without the guest is magnetic, and the guest can change its moments. So its faces are metastable, and the value of a guest that disturbs them is unsure by up to about 0.8 eV. ", "r²SCAN": -0.26, "PBEsol": -0.27, "RPBE": -0.38}], "agreement": {"margin": 0.05, "all methods": {"on_each_member's_sign": {"agree": 3, "disagree": 0}, "on_each_pair's_order": {"agree": 2, "disagree": 0, "too_close_to_tell": 1}}, "PBEsol against r²SCAN": {"on_each_member's_sign": {"agree": 3, "disagree": 0}, "on_each_pair's_order": {"agree": 2, "disagree": 0, "too_close_to_tell": 1}, "mean_difference": 0.0967, "mean_absolute_difference_as_percent_of_the_mean_size": 34.1, "mean_absolute_difference_in_changes_between_members_as_percent_of_their_mean_size": 64.5}, "RPBE against r²SCAN": {"on_each_member's_sign": {"agree": 3, "disagree": 0}, "on_each_pair's_order": {"agree": 2, "disagree": 0, "too_close_to_tell": 1}, "mean_difference": -0.03, "mean_absolute_difference_as_percent_of_the_mean_size": 20.9, "mean_absolute_difference_in_changes_between_members_as_percent_of_their_mean_size": 54.8}}}]}